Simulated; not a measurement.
{"formula": "Ag2PdO2", "space_group": "C2/m", "property": "electric field gradients and quadrupole couplings", "method": {"name": "r²SCAN", "program": "dft", "known_error": "In our tests on 74 crystals, 83 quadrupole couplings of various elements lay typically 10% from the measured ones, and within 25% four times in five, though small ones can be far off."}, "notes": ["The gradients are for atoms at rest. Vzz is the tensor's principal value of largest size. A coupling is the size of eQVzz/h, for the isotope's tabulated quadrupole moment Q (Stone, IAEA, INDC(NDS)-0833, 2021).", "The remaining notes are on the crystal's structure and ground state.", "r²SCAN puts Cu's and Ag's filled d levels too high, so such a compound's gap is typically 0.8 to 1.5 eV too narrow, and can close."], "values": {"sites": {"Ag": {"Vzz_1e21_V_per_m2": -4.79, "asymmetry": 0.72}, "Pd": {"Vzz_1e21_V_per_m2": null}, "O": {"Vzz_1e21_V_per_m2": -5.23, "asymmetry": 0.45, "Vzz_axis": "at 85° to its shortest bond (to Pd)", "isotope": "17O", "quadrupole_coupling_size_MHz": 3.24, "highest_NQR_line_MHz": 0.937}}}, "structure": {"cell": {"a": 10.014, "b": 2.996, "c": 5.104, "beta": 117.82}, "sites": [["Ag", "4i", 0.1785, 0, 0.7318], ["Pd", "2a", 0, 0, 0], ["O", "4i", 0.4003, 0, 0.7068]], "relaxed_in": "r²SCAN", "starting_structure": "a calculated one from the Alexandria database"}, "ground_state": {"method": "r²SCAN", "program": "dft", "energy_above_hull_meV_per_atom": 49, "magnetic_order": "none"}, "notes_on_the_results": {"notes": ["In 10²¹ V/m², Vzz comes out as −3.29 (asymmetry 0.24) at Pd. That isn't given as a value, since it's what is left of large parts that cancel, on which our codes have disagreed.", "By Löwdin's projections, O's p orbital along the axis of Vzz holds 1.76 electrons, and the two across it 1.61 each on average. These counts move charge from anions to cations, so they compare only between sites with like neighbours, and to about 0.03 electron. In our tests an imbalance of under 0.2 electron followed the gradient poorly.", "The remaining notes are on the crystal's structure and ground state.", "Another structure of this formula, a measured one (COD 1509691) in space group Immm, lies 16 meV per atom below the crystal."]}, "run_times": {"this_property": ["r²SCAN single point with electric field gradients (5 atoms, 640 k-points): 9 s on 4 vCPUs (AMD EPYC).", "r²SCAN single point (5 atoms, 640 k-points): 13 s on 4 vCPUs (AMD EPYC).", "Together these used 88 vCPU-seconds."]}}